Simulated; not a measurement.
{"formula": "NbP4S10Cl5", "space_group": "P-1", "property": "effective masses", "method": {"name": "r²SCAN+rVV10 without spin–orbit coupling or phonons, as the bare bands' conductivity masses, averaged over each edge's carriers at 300 K", "program": "The DFT code and BoltzTraP2 26.3.1"}, "notes": ["A carrier's mass is the harmonic mean over directions.", "The distance to the next band is the least at one k-point, among the states within 0.1 eV of the edge.", "A density-of-states mass gives the effective density of states at 300 K, and can lie under the conductivity mass where a band isn't parabolic.", "Values are capped at 50 mₑ. A heavier mass is only rough, and the interpolation's noise can make it far too light.", "Coordinates of k are in the reciprocal axes of the conventional cell."], "caution": "The crystal's structure or ground state is in some doubt; see the notes after the results.", "structure": {"cell": {"a": 9.532, "b": 10.846, "c": 11.414, "alpha": 71.39, "beta": 68.24, "gamma": 67.61}, "sites": [["Nb", "2i", 0.0467, 0.1334, 0.336], ["P", "2i", 0.0097, 0.3285, 0.7597], ["P", "2i", 0.3026, 0.0422, 0.8416], ["P", "2i", 0.3073, 0.3572, 0.8432], ["P", "2i", 0.3896, 0.2695, 0.5565], ["S", "2i", 0.0611, 0.1208, 0.8506], ["S", "2i", 0.0652, 0.4358, 0.8531], ["S", "2i", 0.1477, 0.3492, 0.5658], ["S", "2i", 0.2103, 0.5984, 0.2312], ["S", "2i", 0.349, 0.854, 0.9267], ["S", "2i", 0.3563, 0.15, 0.9352], ["S", "2i", 0.3548, 0.4549, 0.9299], ["S", "2i", 0.4402, 0.0619, 0.6476], ["S", "2i", 0.4453, 0.3765, 0.6495], ["S", "2i", 0.5119, 0.2886, 0.379], ["Cl", "2i", 0.0739, 0.7852, 0.8228], ["Cl", "2i", 0.1363, 0.7076, 0.5429], ["Cl", "2i", 0.1416, 0.013, 0.5379], ["Cl", "2i", 0.2173, 0.9408, 0.2561], ["Cl", "2i", 0.2321, 0.2435, 0.2585]], "relaxed_in": "r²SCAN+rVV10", "starting_structure": "a calculated one from the Materials Project"}, "values": {"electron_mass_mₑ": "over 50", "electron_masses_by_direction_mₑ": {"at 15° from c": 45, "at 4° from b": "over 50", "normal to the bc plane": "over 50"}, "electron_density_of_states_mass_mₑ": 14, "effective_density_of_conduction_states_at_300_K_per_cm3": 1.3e+21, "conduction_bottom_at": "zone-boundary point k = (0, 0.5, 0.5)", "distance_to_the_next_conduction_band_eV": 0.14, "hole_mass_mₑ": 4.7, "hole_masses_by_direction_mₑ": {"at 24° from [11−1]": 2.4, "at 22° from [1−1−1]": 6.7, "at 23° from a": 13}, "hole_density_of_states_mass_mₑ": 7.4, "effective_density_of_valence_states_at_300_K_per_cm3": 5e+20, "valence_top_at": "Γ", "distance_to_the_next_valence_band_eV": 0.0}, "ground_state": {"method": "r²SCAN+rVV10", "program": "dft", "energy_above_hull_meV_per_atom": 0, "magnetic_order": "none"}, "notes_on_the_results": {"notes": ["Electrons, whose edge lies at the zone-boundary point k = (0, 0.5, 0.5): 45.3 mₑ at 15° from c, 210 at 4° from b and 2500 normal to the bc plane, with a harmonic mean of 110. Their density-of-states mass, with all bands and valleys, is 13.6 mₑ. At the edge's own wavevector, the next band lies 0.17 eV higher. Among the states within 0.1 eV of the edge, that vertical distance falls to about 0.14 eV.", "The remaining notes are on the crystal's structure and ground state.", "In our tests on crystals of molecules, so narrow a gap in r²SCAN+rVV10 was typically 25 to 40% narrower than HSE06's."], "on_the_method": {"known_error": "We have no test on crystals of molecules or on bands as narrow as its electrons' and holes', whose masses depend strongly on the functional, and whose real carriers often hop as small polarons."}}, "run_times": {"this_property": ["r²SCAN+rVV10 single point with band energies, 5 runs (40 atoms, 12 k-points): from 50 s (bands at 273 k-points) to 2.3 min (bands at 253 k-points) on 16 vCPUs, summing to 6.8 min.", "BoltzTraP2, band interpolation and Boltzmann transport (40 atoms, 12 bands, 517 irreducible k-points): 8 s on 4 vCPUs (AMD EPYC).", "Together these used 1.8 vCPU-hours."]}}